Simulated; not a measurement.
{"formula": "Sn2P2O7", "space_group": "P-1", "property": "Seebeck coefficient against doping and temperature", "of": {"carriers": "holes"}, "method": {"name": "Boltzmann equation at a constant relaxation time, on r²SCAN's bands with spin–orbit coupling", "program": "The DFT code and BoltzTraP2 26.3.1", "known_error": "In our only tests with gaps over 1 eV in r²SCAN, on three oxides and TiCoSb, whose gaps reach 2.2 eV, it fell short of all 14 measured coefficients, typically by a third. Our checks add no k-points between the lines that a note describes, so a value can occasionally be off by several times what they show, above all where many bands cross near an edge, as in a supercell."}, "notes": ["Each mass is that of one parabolic band with as many holes and the same conductivity or Seebeck coefficient.", "The values without an axis are for grains of all orientations side by side. In so low a symmetry the axes are the conductivity's principal ones, which are found anew at each doping and temperature.", "While one sign of carrier conducts, the coefficient depends on how the relaxation time changes with energy, and not on its length. The second set of values has scattering in proportion to the density of states, which in doped crystals missed measurements by more, nearly always falling short, and sometimes had the wrong sign.", "The highest power factor is sought among the dopings of 10¹⁷ to 10²¹ per cm³ that give the coefficient the carriers' own sign, and leave the Fermi level within 0.5 eV of the gap.", "Doping only moves the Fermi level in the static crystal's bands, which is crude at 10²¹ per cm³. Phonon drag and polarons are left out, and whether the crystal can be so doped or so heated isn't calculated.", "The remaining notes are on the crystal's structure and ground state.", "The gap in r²SCAN is typically 20 to 30% too narrow, by our tests."], "caution": "Some of these results are doubtful; see the notes after them.", "structure": {"cell": {"a": 5.32, "b": 11.554, "c": 11.699, "alpha": 99.82, "beta": 98.19, "gamma": 97.97}, "sites": [["Sn", "2i", 0.1549, 0.341, 0.4662], ["Sn", "2i", 0.2294, 0.8631, 0.9698], ["Sn", "2i", 0.2854, 0.0053, 0.6444], ["Sn", "2i", 0.3113, 0.5584, 0.1297], ["P", "2i", 0.1824, 0.2161, 0.8473], ["P", "2i", 0.1961, 0.7642, 0.3496], ["P", "2i", 0.2974, 0.62, 0.7626], ["P", "2i", 0.303, 0.1727, 0.2395], ["O", "2i", 0.0345, 0.7678, 0.0833], ["O", "2i", 0.0937, 0.2531, 0.7226], ["O", "2i", 0.1344, 0.5979, 0.6403], ["O", "2i", 0.1349, 0.1791, 0.3353], ["O", "2i", 0.1514, 0.1249, 0.1167], ["O", "2i", 0.1534, 0.7593, 0.4752], ["O", "2i", 0.1817, 0.6939, 0.8545], ["O", "2i", 0.2295, 0.0882, 0.8171], ["O", "2i", 0.3335, 0.8847, 0.3389], ["O", "2i", 0.3196, 0.6602, 0.2996], ["O", "2i", 0.3533, 0.5035, 0.7947], ["O", "2i", 0.429, 0.3009, 0.9056], ["O", "2i", 0.4217, 0.3105, 0.2458], ["O", "2i", 0.4695, 0.8913, 0.7382]], "relaxed_in": "r²SCAN", "starting_structure": "a measured one from the Crystallography Open Database"}, "values": {"net_doping_per_cm3": [1e+18, 1e+19, 1e+20, 1e+21], "seebeck_coefficient_microvolt_per_K": {"300 K": [676, 478, 279, 71], "600 K": [722, 524, 325, 127], "900 K": [762, 564, 365, 172]}, "seebeck_coefficient_with_scattering_by_density_of_states_microvolt_per_K": {"300 K": [666, 468, 272, 100], "600 K": [732, 534, 336, 140], "900 K": [767, 569, 370, 174]}, "seebeck_coefficient_by_axis_microvolt_per_K": {"best conducting": {"300 K": [674, 476, 277, 70], "600 K": [729, 531, 333, 145], "900 K": [778, 580, 382, 194]}, "second": {"300 K": [681, 482, 284, 74], "600 K": [711, 512, 313, 101], "900 K": [738, 539, 340, 141]}, "third": {"300 K": [667, 468, 270, 67], "600 K": [731, 533, 334, 136], "900 K": [765, 567, 368, 164]}}, "conductivity_over_relaxation_time_1e18_per_ohm_m_s": {"300 K": [0.0033, 0.033, 0.31, 2.1], "600 K": [0.002, 0.02, 0.19, 1.5], "900 K": [0.0016, 0.016, 0.15, 1.3]}, "conductivity_over_relaxation_time_by_axis_1e18_per_ohm_m_s": {"best conducting": {"300 K": [0.0047, 0.047, 0.45, 3.0], "600 K": [0.0029, 0.029, 0.28, 2.3], "900 K": [0.0024, 0.024, 0.24, 2.2]}, "second": {"300 K": [0.0039, 0.039, 0.38, 2.7], "600 K": [0.0023, 0.023, 0.23, 1.7], "900 K": [0.0017, 0.017, 0.16, 1.3]}, "third": {"300 K": [0.0012, 0.012, 0.12, 0.73], "600 K": [0.00073, 0.0072, 0.071, 0.56], "900 K": [0.0006, 0.006, 0.059, 0.5]}}, "fermi_level_below_the_valence_band_top_eV": {"300 K": [-0.16, -0.1, -0.04, 0.04], "600 K": [-0.36, -0.24, -0.12, 0.02], "900 K": [-0.58, -0.4, -0.22, -0.01]}, "conductivity_mass_in_electron_masses": {"300 K": [8.6, 8.6, 8.9, 13], "600 K": [14, 14, 15, 19], "900 K": [18, 18, 18, 21]}, "seebeck_mass_in_electron_masses": {"300 K": [4.1, 4.1, 4.0, 2.5], "600 K": [2.9, 2.9, 2.9, 2.4], "900 K": [2.7, 2.7, 2.6, 2.5]}, "highest_power_factor_over_relaxation_time_1e10_W_per_m_K2_s": {"300 K": 2.9, "600 K": 3.0, "900 K": 4.0}, "doping_at_that_power_factor_per_cm3": {"300 K": 3e+20, "600 K": 4e+20, "900 K": 9e+20}, "seebeck_coefficient_at_that_power_factor_microvolt_per_K": {"300 K": 199, "600 K": 196, "900 K": 181}, "gap_of_these_bands_eV": 3.76}, "ground_state": {"method": "r²SCAN", "program": "dft", "energy_above_hull_meV_per_atom": 0, "magnetic_order": "none"}, "notes_on_the_results": {"notes": ["The holes are so heavy that they may hop rather than move in bands, which the calculation assumes.", "The bands have a gap of 3.76 eV, against a gap of 3.78 eV without spin–orbit coupling.", "Within 0.3 eV of their top, the valence bands have maxima at a point near k = (0.26, 0.31, −0.56) (2 valleys), at a point near k = (0.18, −0.28, 0.22) (2 valleys, 0.16 eV lower) and at the zone-boundary point k = (0, 0, 0.5) (one valley, 0.25 eV lower). Here k is in the reciprocal axes of the conventional cell. Valleys with a barrier of under 15 meV between them count as one. Where two bands cross, the interpolation can make the crossing look like a valley.", "The sums count the calculated bands' states within 1.2 eV of the band edges, with BoltzTraP2's limit on the Fermi function's argument (fd._FD_XMAX) set to 60. For the second set, our script finds the mean squared velocity at each energy in bins of 0.005 meV, on up to eight randomly shifted k-meshes.", "BoltzTraP2 interpolated the bands from 321 k-points that symmetry leaves distinct, and misses further points near the edges by about 1 meV. The crystal's lattice planes lie up to 11.4 Å apart, so each k-point near a band edge was put on a line of 12 across the zone, at right angles to those planes. As a check, the sums were repeated with lines of half as many, and with a Fourier series that is smoother from one line to the next, each time with other random shifts. That changes the given tables of Seebeck coefficients and conductivities by 3% or less, with a coefficient's size taken as at least 86 μV/K and at most 500."]}, "run_times": {"this_property": ["r²SCAN+SOC single point with band energies, 3 runs (44 atoms, 16 k-points): from 2.1 min (bands at 32 k-points) to 3.0 min (bands at 64 k-points) on 16 vCPUs (Intel Xeon), summing to 7.5 min.", "r²SCAN+SOC single point with band energies, 2 runs (44 atoms, 16 k-points): 5.5 min (bands at 104 k-points) and 6.4 min (bands at 103 k-points) on 16 vCPUs (Intel Xeon).", "BoltzTraP2, band interpolation and Boltzmann transport, 3 runs (44 atoms, 14 bands): from 15 s (321 irreducible k-points) to 16 s (162 irreducible k-points) on 4 vCPUs (Intel Xeon), summing to 46 s.", "BoltzTraP2, band interpolation and search for valleys (44 atoms, 14 bands, 120 irreducible k-points): 2 s on 4 vCPUs (AMD EPYC).", "Together these used 5.2 vCPU-hours."]}}